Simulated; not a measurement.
{"formula": "ZnGa2O4", "space_group": "Fd-3m", "property": "dielectric response", "method": {"name": "r²SCAN perturbation theory, at 0 K", "program": "dft", "known_error": "In our tests against measurements, in r²SCAN, electronic permittivities of main-group and closed-shell compounds were typically 4% too high (65 crystals), and static ones under 20 were 4% off (85, mostly measured at room temperature)."}, "notes": ["The indices and the reflectance, at normal incidence, hold well below the gap and above the vibrations, and the polarisability is by Clausius and Mossotti's relation.", "Tensors have x along a and y in the plane of a and b, and a Born tensor is that of the atom at its site's listed position, with a row for each direction of the field.", "The listed frequencies are harmonic, at Γ and transverse, with each degenerate set given once. Stability away from Γ wasn't calculated.", "The remaining notes are on the crystal's structure and ground state.", "The gap in r²SCAN is typically 20 to 30% too narrow, by our tests."], "caution": "The crystal's structure or ground state is in some doubt; see the notes after the results.", "values": {"static_permittivity": 10.5, "electronic_permittivity": 3.85, "ionic_permittivity": 6.7, "refractive_index": 1.96, "principal_refractive_indices": [1.961, 1.961, 1.961], "birefringence": 0.0, "reflectance_below_the_gap": 0.105, "electronic_polarisability_Å3_per_formula_unit": 8.39, "static_permittivity_tensor": [[10.5, 0, 0], [0, 10.5, 0], [0, 0, 10.5]], "electronic_permittivity_tensor": [[3.85, 0, 0], [0, 3.85, 0], [0, 0, 3.85]], "born_charges_e": [{"site": "Zn", "mean": 2.24}, {"site": "Ga", "mean": 3.09, "tensor": [[3.09, 0.28, 0.28], [0.28, 3.09, 0.28], [0.28, 0.28, 3.09]]}, {"site": "O", "mean": -2.1, "tensor": [[-2.1, -0.12, -0.12], [-0.12, -2.1, -0.12], [-0.12, -0.12, -2.1]]}], "infrared_active_frequencies_cm-1": [174, 330, 394, 558], "permittivity_that_each_adds": [0.3, 1.37, 4.62, 0.4], "other_optical_frequencies_cm-1": [133, 183, 218, 329, 366, 404, 420, 463, 551, 605, 695, 709], "highest_polar_longitudinal_frequency_cm-1": 669}, "measured": ["The measured highest Raman-active phonon that isn't an LO mode is 714 cm⁻¹, by Raman scattering (quoted by Stokey et al., Applied Physics Letters, 2020).", "The measured static permittivity is 10.5, at room temperature, from the Lyddane–Sachs–Teller relation, on a single crystal (Stokey et al., Applied Physics Letters, 2020).", "The measured electronic permittivity is 3.78, at room temperature, by infrared ellipsometry, on a single crystal (Stokey et al., Applied Physics Letters, 2020).", "The measured refractive index is 1.91, in the long-wavelength limit, at room temperature, by spectroscopic ellipsometry, on a single crystal (Hilfiker et al., Applied Physics Letters, 2021).", "A measured frequency includes anharmonicity, which a harmonic one leaves out, and a mode that the measurement doesn't see can lie higher.", "A static permittivity can change greatly with temperature where a phonon is soft.", "An index that is measured with visible or near-infrared light lies above its long-wavelength limit, and the more so the nearer the light is to the gap.", "Measured: highest zone-centre phonon 706 cm⁻¹ (powder, Raman).", "Measured: refractive index 1.948 (spinel, single crystal, at 600 nm, ellipsometry).", "Measured: static permittivity 9.8 (spinel, at 9 GHz, depends on ceramic density).", "Measured: static permittivity 10.5 (microwave Hakki-Coleman resonator).", "Measured: static permittivity 11.3 (single crystal, capacitance)."], "structure": {"origin_choice": 2, "cell": {"a": 8.328}, "sites": [["Zn", "8a", 0.125, 0.125, 0.125], ["Ga", "16d", 0.5, 0.5, 0.5], ["O", "32e", 0.2616, 0.2616, 0.2616]], "relaxed_in": "r²SCAN", "starting_structure": "a calculated one from the Materials Project"}, "ground_state": {"method": "r²SCAN", "program": "dft", "energy_above_hull_meV_per_atom": 0, "magnetic_order": "none"}, "notes_on_the_results": {"notes": ["Of the 6.70 that the ions add to the mean permittivity, 4.62 comes from the vibration at 394 cm⁻¹ (kinetic energy 66% O and 33% Ga) and 1.37 from that at 330 cm⁻¹ (71% Ga, 19% Zn and 11% O). The lowest vibration that adds 0.1 or more is at 174 cm⁻¹ (55% Zn and 37% Ga), and adds 0.30. The polar vibrations' mean frequency, weighted by what each adds and taken over inverse squares, is 354 cm⁻¹.", "The lowest optical vibration's kinetic energy is 94% Ga, and the highest one's 100% O.", "The structure's symmetry forbids piezoelectricity.", "The remaining notes are on the crystal's structure and ground state.", "Learned potentials relaxed some other structures of this formula and put them higher, and DFT didn't calculate them, so one may still be lower."]}, "run_times": {"this_property": ["r²SCAN DFPT Γ-point phonons, permittivity and Born charges with their ground state (14 atoms, 4×4×4 k-mesh, 6×6×6 k-mesh for the field's response in a reduced basis): 4.8 min on 16 vCPUs (Intel Xeon)."]}}